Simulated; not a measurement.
{"formula": "Ca2RuCu3Ga4", "space_group": "P-4m2", "property": "Mössbauer parameters", "of": {"nucleus": "99Ru"}, "method": {"name": "r²SCAN", "program": "dft", "known_error": "In our tests its isomer shifts missed 11 measured ones by 0.06 mm/s on average, of a range of 1.9."}, "notes": ["The parameters are for atoms at rest. Velocities are for the γ ray of 89.4 keV. The coupling is eQVzz, for the excited level's tabulated quadrupole moment Q of +231 mb (Stone, IAEA, INDC(NDS)-0833, 2021).", "The isomer shift is against Ru metal, from the density at the nucleus by a straight line that is fitted to the measured shifts of 11 sites. Four of those are complex ions, which we calculated in salts of our own choice. We haven't compared this nucleus's calculated couplings with measured ones."], "values": {"sites": {"Ru": {"isomer_shift_mm_per_s": -0.4, "quadrupole_coupling_mm_per_s": 0.0, "Vzz_1e21_V_per_m2": -0.008, "asymmetry": 0, "Vzz_axis": "along c"}}}, "structure": {"cell": {"a": 4.047, "c": 10.604}, "sites": [["Ca", "2g", 0, 0.5, 0.2529], ["Ru", "1a", 0, 0, 0], ["Cu", "1b", 0.5, 0.5, 0], ["Cu", "2g", 0, 0.5, 0.6359], ["Ga", "1c", 0.5, 0.5, 0.5], ["Ga", "1d", 0, 0, 0.5], ["Ga", "2g", 0, 0.5, 0.8684]], "relaxed_in": "r²SCAN", "starting_structure": "a calculated one from the Alexandria database"}, "ground_state": {"method": "r²SCAN", "program": "dft", "energy_above_hull_meV_per_atom": 23, "magnetic_order": "none"}, "notes_on_the_results": {"notes": ["By Löwdin's projections, Ru's d orbitals hold 7.57 electrons, and dxy + dx²−y² − (dxz + dyz)/2 − dz² is −0.12, with z along the axis of Vzz. These counts move charge from anions to cations, so they compare only between sites with like neighbours, and to about 0.03 electron. A positive imbalance makes Vzz more positive, but uneven p orbitals, which aren't counted, often outweigh it."]}, "run_times": {"this_property": ["r²SCAN single point with electric field gradients (10 atoms, 2,250 k-points): 36 s on 16 vCPUs (AMD EPYC).", "r²SCAN single point with electric field gradients (10 atoms, 1,024 k-points): 50 s on 4 vCPUs (AMD EPYC).", "r²SCAN single point (10 atoms, 486 k-points): 47 s on 4 vCPUs (AMD EPYC).", "Together these used 16 vCPU-minutes."]}}